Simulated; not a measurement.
{"formula": "RbCuO", "space_group": "I4/mmm", "property": "band gap", "method": {"name": "HSE06, without phonons or spin–orbit coupling, but for the values that name the coupling", "program": "dft", "known_error": "In our tests on 80 compounds of Cu or Ag, HSE06 missed the measured gap by 0.35 eV on average, and was usually too narrow."}, "notes": ["Coordinates of k are in the reciprocal axes of the conventional cell."], "values": {"band_gap_eV": 2.75, "gap_type": "direct", "valence_top_at": "Γ", "conduction_bottom_at": "Γ", "least_direct_gap_eV": 2.75, "band_gap_with_spin_orbit_eV": 2.75}, "structure": {"cell": {"a": 9.477, "c": 5.822}, "sites": [["Rb", "8i", 0.3047, 0, 0], ["Cu", "8h", 0.3645, 0.3645, 0], ["O", "8j", 0.2286, 0.5, 0]], "relaxed_in": "r²SCAN", "starting_structure": "a calculated one from the Materials Project"}, "ground_state": {"method": "r²SCAN", "program": "dft", "energy_above_hull_meV_per_atom": 0, "band_gap_eV": 1.49, "magnetic_order": "none"}, "notes_on_the_results": {"notes": ["The valence bands are as high at the zone-boundary point k = (1, 0, 0), to within 0.01 eV.", "Spin–orbit coupling doesn't change the gap in r²SCAN on this structure, and so is taken not to change HSE06's.", "The remaining notes are on the crystal's structure and ground state.", "The crystal's relaxation began in space group I-4m2 with 12 atoms in the primitive cell, and ended within 0.03 Å of the higher symmetry of space group I4/mmm."]}, "run_times": {"this_property": ["HSE06 single point with band energies (12 atoms, 81 k-points, bands at 4 k-points): 41 s on 16 vCPUs (AMD EPYC).", "r²SCAN+SOC single point with band energies (12 atoms, 32 k-points, with a search for the band edges over many further k-points): 10 s on 16 vCPUs (AMD EPYC).", "Together these used 14 vCPU-minutes.", "Of these, the runs added for a study of the band edges with spin–orbit coupling (methods run: r²SCAN+SOC) used 2.7 vCPU-minutes.", "A calculation may also rest on runs that weren't added for it."]}}